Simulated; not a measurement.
{"formula": "NdVO4", "space_group": "I4_1/amd", "property": "relaxed structure and ground state", "method": {"name": "BLYP", "program": "our DFT code", "in_general": "The crystal is relaxed with density functional theory in our DFT code, a plane-wave PAW code, using BLYP, a GGA functional, with spin. DFT starts from a learned potential's guess (PET-MAD or PET-OMat) where that lies near the starting structure, and from the starting structure too where the guess goes far. A few collinear magnetic orders are tried wherever a moment survives, and the relaxation keeps the starting symmetry unless such an order lowers it. All this is at 0 K, for perfectly ordered crystals, without zero-point energy, spin–orbit coupling, a Hubbard U or long-range dispersion forces.", "caveats": ["Holding 4f in the core can leave false steps in formation energy against La and Lu, which keep it in the valence. We haven't measured them in BLYP. A frozen 4f shell overstates the lanthanides' contraction. In our r²SCAN tests against measured cells, insulators' volumes were typically 2% too large with Pr or Nd and 1 to 2% too small with Dy to Tm, against 0.5% too large with Y, La or Lu.", "Our PAW files hold the 4f electrons of Nd in the core, as those of a trivalent ion, so its 4f moments and levels are left out unless a method treats that shell by name."]}, "notes": ["Nd is calculated as trivalent, with its 4f electrons held in the core, so their moment and levels are left out. Its PAW file is pslibrary's, regenerated by Quantum ESPRESSO 7.5's atomic code with an added f projector that was set by agreement with VASP.", "Holding 4f in the core can leave false steps in formation energy against La and Lu, which keep it in the valence. We haven't measured them in BLYP. A frozen 4f shell overstates the lanthanides' contraction. In our r²SCAN tests against measured cells, insulators' volumes were typically 2% too large with Pr or Nd and 1 to 2% too small with Dy to Tm, against 0.5% too large with Y, La or Lu."], "structure": {"origin_choice": 2, "cell": {"a": 7.493, "c": 6.534}, "sites": [["Nd", "4a", 0, 0.75, 0.125], ["V", "4b", 0, 0.25, 0.375], ["O", "16h", 0, 0.0713, 0.2067]], "relaxed_in": "BLYP", "starting_structure": "a measured one from the Crystallography Open Database", "before_relaxation": {"space_group": "I4_1/amd", "origin_choice": 2, "cell": {"a": 7.33, "c": 6.43}, "sites": [["Nd", "4a", 0, 0.75, 0.125], ["V", "4b", 0, 0.25, 0.375], ["O", "16h", 0, 0.06, 0.225]]}}, "values": {"volume_Å3_per_atom": 15.29, "density_g_per_cm3": 4.69, "formation_energy_eV_per_atom": -3.169, "band_gap_eV": 2.88, "least_direct_gap_eV": 2.88, "magnetic_order_without_4f_moments": "none"}, "measured": ["Measured at an unlisted temperature: a = 7.330 Å and c = 6.430 Å (Milligan and Vernon, Journal of Physical Chemistry 56, 145, 1952; COD 1527827). The relaxed volume is 6.2% larger. In the measured cell, the relaxed fractional coordinates put every atom within 0.15 Å of its measured place."], "notes_on_the_results": {"notes": ["Relaxed NdVO₄: space group I4_1/amd, 12 atoms in the primitive cell, 15.29 Å³ per atom, 4.69 g/cm³", "Neighbours: Nd has 8 O (4 at 2.47 and 4 at 2.55 Å) [distorted NdO₈ triangular dodecahedron]. V has 4 O at 1.73 Å [VO₄ tetrahedron, angles 101 to 114°]. O has 1 V at 1.73 Å and 2 Nd at 2.47 and 2.55 Å. The shortest Nd–V distance is 3.27 Å.", "DFT ends in this structure both from the starting structure and from a learned potential's guess.", "Formation energy: −3.169 eV per atom, from double hcp Nd (space group P6_3/mmc), bcc V (space group Im-3m) and O₂ molecules.", "Magnetism: no moments survive from a start with parallel spins. Nd's 4f moment is left out, since its 4f electrons are held in the core.", "Band gap (BLYP): 2.88 eV, direct, at Γ."]}, "run_times": {"this_calculation": ["The learned potential PET-OMat, first guess at the structure, which DFT may not use (12 atoms): 9 s on 4 vCPUs (AMD EPYC).", "Our DFT code, BLYP single point, 3 runs (12 atoms): from 6 s (45 k-points, spin-polarised) to 8 s (4×4×4 k-mesh, spin-polarised) on 4 vCPUs (AMD EPYC), summing to 20 s.", "Our DFT code, BLYP relaxation, 2 runs (12 atoms): 11 s (45 k-points, 5 steps) and 12 s (32 k-points, 6 steps) on 4 vCPUs (AMD EPYC).", "Our DFT code, BLYP single point with band energies, 3 runs (12 atoms, 45 k-points): from 3 s (bands at 9 k-points) to 5 s (bands at 60 k-points) on 4 vCPUs (AMD EPYC), summing to 11 s.", "Together these used 4.2 vCPU-minutes."]}}